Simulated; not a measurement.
{"formula": "Ni3S", "space_group": "C2", "property": "relaxed structure and formation energy", "method": {"name": "r²SCAN", "program": "dft", "known_error": "On magnetic metals in our tests, it missed measured formation enthalpies by 0.08 eV per atom and volumes by 2% on average. Its competing phases and elements may have used any of our builds. Put on one zero, their energies agreed within 0.13 meV per atom in nine of ten, but about one magnetic run in fifty ended in another state."}, "notes": ["A learned potential took the relaxation's first steps, and DFT finished it. No distortion of lower symmetry was looked for, except any that an order of spins or orbitals brings, so the crystal may be unstable against one.", "The hull is built from a list of measured and predicted phases of these elements, in the same method. Most of those were relaxed by a learned potential and then loosely by DFT, which in a few left the potential's cell as it was.", "In our tests the cohesive energies of 22 transition metals missed by 0.4 eV per atom on average, and a compound carries its elements' errors in proportion.", "The states at the Fermi level are averaged over about 0.1 eV.", "A label such as Ni1 counts that element's sites, in the structure's order.", "The formation energy is relative to ferromagnetic fcc Ni and orthorhombic S₈."], "caution": "Some of these results are doubtful; see the notes after them.", "values": {"formation_energy_eV_per_atom": -0.15, "energy_above_hull_meV_per_atom": 120, "cohesive_energy_eV_per_atom": 4.38, "band_gap_eV": 0.0, "states_at_fermi_level_per_eV_per_atom": 0.76, "unenhanced_sommerfeld_coefficient_mJ_per_K2_per_mol_of_atoms": 1.8, "density_g_per_cm3": 7.39, "volume_Å3_per_atom": 11.69, "magnetic_order": "ferromagnetic", "kind_of_order_is_decided_in_this_method": false, "net_moment_μB_per_formula_unit": 0.32, "dimensions_of_bonding": 3, "is_polar": true, "nearest_neighbours_Å": {"Ni–S": 2.15}, "neighbours": {"Ni1": "2 S at 2.15 and 2.19 Å (147° apart) and 10 Ni at 2.42 to 2.77 Å", "Ni2": "2 S at 2.17 and 2.21 Å and 10 Ni at 2.37 to 2.84 Å", "Ni3": "3 S (1 at 2.19, 1 at 2.20 and 1 at 2.21 Å) and 6 Ni at 2.52 to 2.70 Å", "S": "7 Ni at 2.15 to 2.21 Å"}, "lowest_mixture_of_other_formulas": [{"formula": "Ni3S2", "space_group": "R32", "share_of_atoms": 0.625, "formation_energy_eV_per_atom": -0.432, "structure_is_from": "the Materials Project"}, {"formula": "Ni", "share_of_atoms": 0.375}], "energy_above_that_mixture_meV_per_atom": 120}, "structure": {"cell": {"a": 7.258, "b": 4.097, "c": 6.403, "beta": 100.84}, "sites": [["Ni", "4c", 0.0323, 0, 0.1926], ["Ni", "4c", 0.1614, 0.5287, 0.9914], ["Ni", "4c", 0.184, 0.76, 0.5793], ["S", "4c", 0.1958, 0.2589, 0.7103]], "relaxed_in": "r²SCAN", "before_relaxation": {"source": "a calculated one from the Alexandria database", "space_group": "C2", "cell": {"a": 7.362, "b": 4.139, "c": 6.424, "beta": 101.25}, "sites": [["Ni", "4c", 0.0324, 0, 0.1934], ["Ni", "4c", 0.1613, 0.5228, 0.9956], ["Ni", "4c", 0.184, 0.7635, 0.5796], ["S", "4c", 0.1947, 0.2622, 0.7101]]}}, "notes_on_the_results": {"notes": ["Another state ties with parallel spins, which are shown by convention.", "Through their 2 S, Ni1 and Ni2 each share corners with 12 Ni (Ni–S–Ni 67 to 147°). Through its 3 S, Ni3 shares edges with 2 Ni, and corners with 14 Ni (Ni–S–Ni 70 to 146°).", "Another structure of this formula, one built by analogy with a form of Pd₃S, in space group Cmcm, lies 3 meV per atom above the crystal, which counts as a tie, and has nearly the same volume.", "The magnetic order is undecided, since the lowest states are too close to rank with confidence. DFT often gives a metal weak moments that the real one lacks, so this one's may not be real."]}, "run_times": {"relaxation_and_ground_state": ["The learned potential PET-OMat, first guess at the structure, which DFT may not use (8 atoms): 11 s on 4 vCPUs (AMD EPYC).", "r²SCAN single point, 4 runs (8 atoms): from 21 s (480 k-points, light settings) to 34 s (108 k-points, spin-polarised) on 4 vCPUs (Intel Xeon), summing to 99 s.", "r²SCAN single point, 30 runs: from 14 s (8 atoms, 480 k-points, spin-polarised, light settings) to 2.3 min (16 atoms, 480 k-points, spin-polarised) on 16 vCPUs, summing to 19 min.", "r²SCAN relaxation, 4 runs: from 31 s (8 atoms, 960 k-points, 6 steps) to 3.3 min (16 atoms, 480 k-points, spin-polarised, 6 steps) on 16 vCPUs (Intel Xeon), summing to 5.5 min.", "r²SCAN single point with band energies (8 atoms, 960 k-points, bands at 596 k-points, spin-polarised): 76 s on 16 vCPUs (Intel Xeon).", "Together these used 7.0 vCPU-hours."]}}